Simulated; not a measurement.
{"formula": "C7H4BrN3O2", "space_group": "P2_1/c", "property": "band gap", "method": {"name": "HSE06, without phonons or spin–orbit coupling, but for the values that name the coupling", "program": "dft", "known_error": ""}, "notes": ["Coordinates of k are in the reciprocal axes of the conventional cell."], "structure": {"cell": {"a": 4.148, "b": 14.779, "c": 13.169, "beta": 103.42}, "sites": [["C", "4e", 0.032, 0.1571, 0.1938], ["C", "4e", 0.0374, 0.5795, 0.2565], ["C", "4e", 0.0471, 0.7433, 0.2744], ["C", "4e", 0.1835, 0.5874, 0.1723], ["C", "4e", 0.1913, 0.7508, 0.1911], ["C", "4e", 0.2662, 0.5087, 0.123], ["C", "4e", 0.2657, 0.6738, 0.1358], ["H", "4e", 0.0079, 0.1975, 0.6842], ["H", "4e", 0.0192, 0.0137, 0.2164], ["H", "4e", 0.4663, 0.6267, 0.0161], ["H", "4e", 0.4736, 0.7421, 0.0324], ["O", "4e", 0.2484, 0.2194, 0.0652], ["O", "4e", 0.2751, 0.0735, 0.0845], ["N", "4e", 0.1943, 0.1489, 0.1091], ["N", "4e", 0.3424, 0.0543, 0.5818], ["N", "4e", 0.4091, 0.6809, 0.0561], ["Br", "4e", 0.2969, 0.634, 0.6458]], "relaxed_in": "r²SCAN+rVV10", "starting_structure": "a measured one from the Crystallography Open Database"}, "values": {"band_gap_eV": 2.56, "gap_type": "direct", "valence_top_at": "zone-boundary point k = (0.5, 0, 0)", "conduction_bottom_at": "zone-boundary point k = (0.5, 0, 0)", "least_direct_gap_eV": 2.56, "band_gap_with_spin_orbit_eV": 2.56}, "ground_state": {"method": "r²SCAN+rVV10", "program": "dft", "energy_above_hull_meV_per_atom": 450, "band_gap_eV": 1.87, "magnetic_order": "none"}, "notes_on_the_results": {"notes": ["Spin–orbit coupling doesn't change the gap in r²SCAN on this structure, and so is taken not to change HSE06's."]}, "run_times": {"this_property": ["HSE06 single point with band energies (68 atoms, 12 k-points, bands at 4 k-points): 30 s on 32 vCPUs (AMD EPYC).", "r²SCAN single point, 2 runs (68 atoms): 12 s (12 k-points) and 31 s (56 k-points) on 16 vCPUs (Intel Xeon).", "r²SCAN single point with band energies, 2 runs (68 atoms, 12 k-points): 16 s (bands at 7 k-points) and 67 s (bands at 81 k-points) on 16 vCPUs (Intel Xeon).", "r²SCAN+SOC single point with band energies (68 atoms, 12 k-points, with a search for the band edges over many further k-points): 70 s on 16 vCPUs (Intel Xeon).", "Together these used 68 vCPU-minutes.", "Of these, the runs added for a study of the band edges with spin–orbit coupling (methods run: r²SCAN, r²SCAN+SOC) used 52 vCPU-minutes.", "A calculation may also rest on runs that weren't added for it."]}}